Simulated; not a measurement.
{"formula": "Na2HfSi2O7", "space_group": "P-1", "property": "point defect", "of": {"defect": "Al on Hf's site"}, "method": {"name": "r²SCAN supercell at one k-point, searched from several starting structures in PBEsol, relaxed in VASP, given its energies by single points in our DFT code, corrected for its size, and set against HSE06's band edges", "program": "VASP 6.6.1 for the supercells' structures, with our DFT code for their energies, our DFT code for the band edges and the permittivity, and pydefect 0.10.1 for the correction", "known_error": "Twenty-four acceptors' levels were 0.26 eV from measured ones on average, and mostly too deep, and localised holes were up to 0.8 eV too deep; formation energies were 0.5 eV off for Schottky and Frenkel pairs, nearly all in halides, and a like calculation of neutral oxygen vacancies was 0.8 eV off. All those tests but the oxygen vacancies' had VASP's energies for the supercells, and not our DFT code's. The cells weren't relaxed again in our DFT code, which would usually change the energies only slightly. A capture's relaxation and emission peak are more sensitive to that."}, "notes": ["Charges from +1 to −1 were calculated, in a supercell of 96 atoms whose images lie 10.6 Å apart. There, at one mean-value k-point, away from Γ, VASP relaxed ten defect structures with PBEsol, and then, with r²SCAN, the best at each charge that the defect held. A relaxation stops, often at its first step in the second functional, once it is predicted to gain under 4 meV more in the first or 8 meV in the second, and that gain is counted. One that runs out of steps may have up to 50 meV left. The size correction (after Kumagai and Oba) uses a static permittivity of 8.0 to 12.0 by axis.", "The remaining notes are on the crystal's structure and ground state.", "The gap in r²SCAN is typically 20 to 30% too narrow, by our tests."], "caution": "Some of these results are doubtful; see the notes after them.", "values": {"host_band_gap_eV": 6.48, "stable_charges": [0, -1], "further_charges_may_be_stable": true, "transition_levels": [{"charges": "0/-1", "above_valence_band_eV": 2.04, "below_conduction_band_eV": 4.44, "kind": "hole localised at the defect"}], "formation_energy_with_fermi_level_at_valence_band_top_eV": {"+1": null, "0": 1.75, "-1": 3.79}, "formation_energy_with_fermi_level_in_mid_gap_eV": 0.55, "growth_for_these_energies": {"favours_the_defect": "most", "chemical_potentials_from_elements_at_0_K_eV": {"Al": -6.9, "Hf": -9.58}, "in_equilibrium_with": ["O₂ gas at 1000 K and 1 bar", "solid Na₂SiO₃ from the Materials Project", "solid NaAlSiO₄ from the Materials Project", "solid NaAlSi₂O₆ from the Materials Project"]}, "unpaired_electrons": {"0": 1, "-1": 0}, "capture_of_a_carrier": {"charge_before": 0, "captures": "electron", "zero_phonon_line_eV": 4.44, "relaxation_energy_eV": 1.61, "mean_phonon_energy_meV": 78, "huang_rhys_factor": 20.7, "classical_barrier_to_nonradiative_capture_eV": 1.24, "emission_peak_if_radiative_eV": 2.83, "emission_width_at_300_K_eV": 0.88}}, "structure": {"cell": {"a": 5.43, "b": 6.558, "c": 8.839, "alpha": 70.98, "beta": 87.72, "gamma": 86.04}, "sites": [["Na", "2i", 0.2399, 0.3875, 0.1057], ["Na", "2i", 0.2604, 0.1539, 0.5072], ["Hf", "2i", 0.2783, 0.7925, 0.2725], ["Si", "2i", 0.1867, 0.5606, 0.6643], ["Si", "2i", 0.2737, 0.8516, 0.8549], ["O", "2i", 0.0363, 0.0092, 0.7863], ["O", "2i", 0.0978, 0.5062, 0.326], ["O", "2i", 0.2196, 0.6139, 0.8348], ["O", "2i", 0.2167, 0.7804, 0.5138], ["O", "2i", 0.3218, 0.7849, 0.0438], ["O", "2i", 0.3879, 0.3713, 0.6627], ["O", "2i", 0.4738, 0.0701, 0.2463]], "relaxed_in": "r²SCAN", "starting_structure": "a calculated one from the Materials Cloud three-dimensional crystals database, as copied in the data set Massive Atomic Diversity"}, "ground_state": {"method": "r²SCAN", "program": "our DFT code", "energy_above_hull_meV_per_atom": 0, "magnetic_order": "none"}, "notes_on_the_results": {"notes": ["Aligned by the mean electrostatic potential, HSE06's valence-band top lies 0.79 eV below r²SCAN's, and its conduction-band bottom 0.27 eV above r²SCAN's, whose gap is 5.41 eV with the supercell's settings. These values leave out spin–orbit coupling, which hardly changes the ground state's gap. Unless it is said below, a deep level stays put while those edges move, so its depth changes by that edge's shift.", "The formation energies and levels are from single points in our DFT code with r²SCAN, at the same k-point, on the structures that VASP relaxed: the perfect cell's and the defect's at charges of +1, 0 and −1, and also as the trapped hole distorts it. The elements' energies are our DFT code's too, as the chemical potentials are. The structures, the spins, the orbitals that decide which states count and the relaxation that follows a capture are VASP's. So are r²SCAN's own gap and band edges above, and the energy by which the perfect crystal traps a carrier, which therefore compares only roughly with the energies here.", "At the level (0/−1) the hole is localised on a single O (one with 1 Al, 1 Na and 1 Si neighbours). Its energy is taken from the orbital that it empties, in the distorted cell with that orbital filled, since r²SCAN would spread it out, and moves with the valence-band top from r²SCAN to HSE06. It isn't known whether the defect can turn positive, since no starting structure put a second hole into the first one's distortion.", "At a charge of −1, it has 6 O at 1.91 to 2.02 Å, where Hf had 6 O at 2.04 to 2.12 Å. At a charge of 0 the defect has the localised hole. 84% of its orbital is on one O. The O's bond to Si, of 1.58 Å, lengthens by 0.09 Å, its bond to Al, of 1.91 Å, lengthens by 0.34 Å, and its bond to Na, of 2.37 Å, lengthens by 0.07 Å.", "At a charge of +1 it or the atoms near it can rearrange, but the best such structure that was found didn't come out stable: it has 6 O at 1.77 to 2.22 Å, where Hf had 6 O at 2.04 to 2.12 Å, and lies 0.3 Å off the site, and 2 O atoms have moved 0.8 to 1.0 Å off their sites, and two O have formed a bond of 1.55 Å.", "At a charge of 0 the defect can capture an electron from the conduction-band bottom, which frees 4.44 eV. The atoms then move, by 2.8 amu^½ Å in mass-weighted distance, and give 1.61 eV to phonons, so the emission peaks at 2.83 eV. Of that relaxation, 0.44 eV is the correction for the cell's size, mostly for the ions' polarisation beyond it. The motion and its forces are only those within the cell. By the forces that set off that motion, the phonons' mean energy is 78 meV, and so the Huang–Rhys factor is 21. That makes the band 0.83 eV wide at half its height in the cold, and 0.88 eV at 300 K. The two states' parabolas cross 1.2 eV up, which is the classical barrier to capture without light. Any error in HSE06's gap passes into these energies. Stiff modes rule the phonons' mean energy, so the Huang–Rhys factor is a lower bound. The electron is taken from its band's edge, though by this method it first traps itself in this crystal, by perhaps 0.18 eV, which would lower the zero-phonon line by as much. In our tests in GaN, this method's emission peaks were 0.15 to 0.9 eV too low.", "By this method a hole also traps itself in the perfect crystal, by 1.02 eV, so no more than the rest of its depth binds it to the defect.", "O₂ is taken as no richer than at 1000 K and 1 bar, and all else is at 0 K. With the Fermi level less than 2.69 eV below the conduction-band bottom its energy is below zero, so it would form until it had pushed the Fermi level back.", "Only the nearest neighbours are listed, so longer bonds may be left out. HSE06 often makes so wide a gap too narrow, by a few tenths of an eV or, in the widest, by over 2 eV, so levels may lie further from one edge or both than is given, and one just inside the true gap may be missed. The edges' error also passes into the formation energies of charged states, and of those with a shallow or localised carrier.", "With two or more holes, this defect may have a lower structure than the search found, since two O atoms can then bond, and not every pair was tried. So the values that this is likeliest to change aren't given, and the others are for the structures that were found."]}, "run_times": {"this_property": ["Our DFT code, r²SCAN single point (24 atoms, 45 k-points): 7 s on 16 vCPUs (AMD EPYC).", "Our DFT code, HSE06 single point (24 atoms, 18 k-points): 53 s on 16 vCPUs (AMD EPYC).", "Our DFT code, r²SCAN single point with band energies (24 atoms, 72 k-points, bands at 4 k-points): 9 s on 16 vCPUs (AMD EPYC).", "Our DFT code, r²SCAN DFPT Γ-point phonons, permittivity and Born charges with their ground state (24 atoms, 45 k-points, further k-points of its own for the field's response): 70 s on 16 vCPUs (AMD EPYC).", "pydefect, finite-size charge corrections, 19 runs: 2 to 4 s each on 4 vCPUs, summing to 42 s.", "Our DFT code, r²SCAN single point, 5 runs (96 atoms, 1 k-point): from 15 s to 2.8 min (spin-polarised) on 4 vCPUs (Intel Xeon), summing to 6.6 min.", "Our DFT code, r²SCAN single point with band energies (24 atoms, 72 k-points, bands at 14 k-points): 69 s on 4 vCPUs (Intel Xeon).", "Its runs, timed or not, include those on the perfect crystal, and any on an element, but not those behind its hull of competing phases."]}}